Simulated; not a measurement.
{"formula": "Fe6CoRh", "space_group": "P4/mmm", "property": "orbital make-up of the electronic states", "method": {"name": "r²SCAN, with Löwdin's projections of the states", "program": "our DFT code", "known_error": "In our tests on 61 crystals, our DFT code and VASP agreed within 0.05 eV on a centre and 1 point on a share nine times in ten, but another choice of orbitals often changes a share by 10 to 60% of itself, and typically moves a centre by 0.1 eV, or by 0.3 for an early metal's d and 0.7 for a metal's p."}, "notes": ["Our DFT code projects the states on free atoms' orbitals, made orthogonal by Löwdin's method, and our own script averages over energy, so counts and shares are approximate.", "A shell's centre is the mean energy of the middle 80% of its filled states, over all its element's atoms, and its marks are the means around their 10% and 90% points. Its count includes its share of the bonds, so a formally empty shell has one too.", "Energies are from the Fermi level, and states are counted down to −12 eV. A shell may have gaps between its marks, so its centre is a mean and needn't be a level. Weight in a distant band can pull a mark far out, and the centre too.", "Densities of states are of both spins, and are converged to about 5%, except beside narrow peaks and in dips. Those at the Fermi level are averaged over about 0.1 eV, so beside a steep edge they take in its tail.", "The rest of the states lies in shells that aren't named, such as most elements' outer s, or in no orbital, as between the atoms. Most metals' empty p shells aren't projected on, so their neighbours' counts and shares take in part of that weight.", "The remaining notes are on the crystal's structure and ground state.", "r²SCAN puts the magnetic metals Cr, Fe and Co too low in energy beside many of their compounds, so one that has been made can seem unstable, most of all where that element is among its competing phases.", "r²SCAN can give a metal moments that are too large, or that the real one lacks, and can choose the wrong order."], "caution": "The crystal's structure or ground state is in some doubt; see the notes after the results.", "structure": {"cell": {"a": 4.081, "c": 5.785}, "sites": [["Fe", "1a", 0, 0, 0], ["Fe", "1d", 0.5, 0.5, 0.5], ["Fe", "4i", 0, 0.5, 0.2584], ["Co", "1b", 0, 0, 0.5], ["Rh", "1c", 0.5, 0.5, 0]], "relaxed_in": "r²SCAN", "starting_structure": "a calculated one from the Open Quantum Materials Database"}, "values": {"filled_shells": {"Fe 3d": {"electrons_per_atom": 6.7, "centre_eV": -2.61, "lower_mark_eV": -4.8, "upper_mark_eV": -0.8}, "Co 3d": {"electrons_per_atom": 7.8, "centre_eV": -2.68, "lower_mark_eV": -4.6, "upper_mark_eV": -1.3}, "Rh 4d": {"electrons_per_atom": 8.4, "centre_eV": -3.22, "lower_mark_eV": -5.2, "upper_mark_eV": -1.2}}, "states_at_the_fermi_level_per_eV_per_atom": 0.32, "mean_states_per_eV_per_atom_in_ranges_from_the_fermi_level": {"−1.5 to 0 eV": 1.14, "−0.3 to 0 eV": 0.43, "0 to 0.3 eV": 0.39, "0 to 1.5 eV": 0.64}, "shares_at_the_fermi_level_percent": {"Fe 3d": 61, "Co 3d": 10, "Rh 4d": 9, "the rest": 20}, "states_at_the_fermi_level_per_eV_per_atom_of_its_element": {"Fe 3d": 0.26, "Co 3d": 0.26, "Rh 4d": 0.23}}, "ground_state": {"method": "r²SCAN", "program": "our DFT code", "energy_above_hull_meV_per_atom": 24, "magnetic_order": "ferromagnetic"}, "notes_on_the_results": {"notes": ["Within 1.5 eV of the Fermi level the density of states, per eV and atom and averaged over about 0.1 eV, is highest (1.63) at −0.90 eV. Within 1.5 eV of the Fermi level it is lowest (0.24) at +0.45 eV.", "The remaining notes are on the crystal's structure and ground state.", "The ground state leaves out spin–orbit coupling, which is strong on Rh, and can change or remove the moments, and with them the order and any gap."]}, "run_times": {"this_property": ["Our DFT code, r²SCAN single point with density of states (8 atoms, 486 k-points, 3,072-point k-mesh for the density of states, spin-polarised): 34 s on 16 vCPUs (AMD EPYC)."]}}